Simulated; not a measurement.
{"formula": "Ga2Se3", "space_group": "Imm2", "property": "lattice thermal conductivity", "of": {"temperature_K": 600}, "method": {"name": "the phonons' Boltzmann equation with three-phonon, four-phonon and isotope scattering, and wave-like tunnelling between branches, on forces from r²SCAN+rVV10", "program": "The DFT code, phono3py 4.13 and FourPhonon 1.3, with our own scripts for the force constants", "known_error": "In our test of r²SCAN near 300 K on 44 crystals that are bonded in three dimensions, it lay typically 13% above single crystals' measured values and 50% above polycrystals', and one in ten was off by a factor of 2."}, "notes": ["The conductivity is a mean over directions, for the perfect lattice as it is at 0 K, whether or not that survives to this temperature.", "The force constants were fitted to the forces in 218 randomly displaced supercells, with Born charges found by perturbation theory with r²SCAN.", "The strongest bonds set the cubic forces' share, which says little of a loosely held atom.", "The carriers' medians are weighted by the heat that each mode carries, and that of the free path needn't be the product of the other two. These medians follow whichever modes still carry the heat, so more scattering can raise them.", "The carriers' speed along a direction is only its part that way, and the figures that name no direction are of the mean.", "Branches are counted from the lowest at each wavevector.", "The phonons' mesh has 2,210 wavevectors, and a listed mode's share of the heat is that of all its equivalent wavevectors together. The modes nearest Γ also stand for the longer waves that the mesh misses, so their shares, and those of the lowest frequencies, depend on the mesh. The four-phonon rates are sampled at random, so the lifetime and share of a mode that is scattered mostly that way can be far off.", "Tunnelling between branches is in the conductivity, and is left out of the shares of the heat and of the medians.", "The grains' walls are taken to scatter every phonon. The values by axis within one grain have the bulk crystal's tunnelling.", "An element's sites are numbered in the order in which the structure lists them.", "Wavevectors q are in the reciprocal axes of the conventional cell. After ≡ comes the shortest equivalent one."], "caution": "The crystal's structure or ground state is in some doubt; see the notes after the results.", "values": {"conductivity_W_per_m_K": 3.2, "conductivity_by_axis_W_per_m_K": {"a": 4.9, "b": 2.5, "c": 2.2}, "isotopically_pure_conductivity_W_per_m_K": 3.2, "conductivity_in_100_nm_grains_W_per_m_K": 2.4, "conductivity_by_axis_within_one_100_nm_grain_W_per_m_K": {"a": 3.9, "b": 1.8, "c": 1.6}, "frequency_below_which_heat_is_carried_in_100_nm_grains_cm-1": {"50%": 54, "90%": 102}, "percent_of_heat_by_the_lowest_three_branches_in_100_nm_grains": 70, "lattice_thermal_diffusivity_mm2_per_s": 1.9, "isochoric_heat_capacity_MJ_per_m3_K": 1.65, "heat_carriers": {"median_free_path_nm": 20, "median_speed_km_per_s": 1.9, "median_lifetime_ps": 10, "percent_of_heat_capacity_that_carries_half_the_heat": 2.5}, "heat_carriers_along_the_best_direction": {"median_speed_km_per_s": 1.6, "median_lifetime_ps": 8.0, "percent_of_heat_capacity_that_carries_half_the_heat": 2.6}, "heat_carriers_along_the_worst_direction": {"median_speed_km_per_s": 1.3, "median_lifetime_ps": 14, "percent_of_heat_capacity_that_carries_half_the_heat": 0.61}, "frequency_below_which_heat_is_carried_cm-1": {"50%": 46, "90%": 95}, "percent_of_heat_by_frequency_cm-1": {"0 to 20": 12, "20 to 40": 30, "40 to 60": 24, "60 to 80": 16, "80 to 100": 10, "100 to 120": 4, "over 120": 5}, "percent_of_heat_by_branch": {"1": 31, "2": 24, "3": 21, "4": 7, "5": 6, "6": 5, "7 to 15": 6}, "modes_that_carry_the_most_heat": [{"branch": 3, "at": "q = (1/17, 1/5, 1/13)", "equivalent_wavevectors": 8, "frequency_cm-1": 32, "speed_km_per_s": 3.3, "lifetime_ps": 24, "percent_of_heat": 1.5}, {"branch": 3, "at": "q = (1/17, 1/5, 0)", "equivalent_wavevectors": 4, "frequency_cm-1": 26, "speed_km_per_s": 3.3, "lifetime_ps": 40, "percent_of_heat": 1.5}, {"branch": 3, "at": "q = (0, 1/5, 0)", "equivalent_wavevectors": 2, "frequency_cm-1": 22, "speed_km_per_s": 3.7, "lifetime_ps": 47, "percent_of_heat": 1.4}, {"branch": 3, "at": "q = (0, 0, 1/13)", "equivalent_wavevectors": 2, "frequency_cm-1": 15, "speed_km_per_s": 3.1, "lifetime_ps": 88, "percent_of_heat": 1.4}, {"branch": 1, "at": "q = (1/17, 1/5, 1/13)", "equivalent_wavevectors": 8, "frequency_cm-1": 16, "speed_km_per_s": 2.1, "lifetime_ps": 54, "percent_of_heat": 1.3}, {"branch": 3, "at": "q = (0, 1/5, 1/13)", "equivalent_wavevectors": 4, "frequency_cm-1": 29, "speed_km_per_s": 3.8, "lifetime_ps": 25, "percent_of_heat": 1.2}, {"branch": 3, "at": "q = (1/17, 0, 0)", "equivalent_wavevectors": 2, "frequency_cm-1": 22, "speed_km_per_s": 4.2, "lifetime_ps": 32, "percent_of_heat": 1.0}, {"branch": 1, "at": "q = (1/17, 0, 1/13)", "equivalent_wavevectors": 4, "frequency_cm-1": 13, "speed_km_per_s": 2.0, "lifetime_ps": 78, "percent_of_heat": 1.0}], "heat_capacity_weighted_anharmonic_linewidth_percent_of_frequency": 2.4, "cubic_forces_at_classical_thermal_displacements_percent_of_harmonic": 25, "four_phonon_percent_of_heat_carrying_phonons_scattering": 23, "tunnelling_percent_of_conductivity": 3}, "structure": {"cell": {"a": 3.834, "b": 11.57, "c": 5.556}, "sites": [["Ga", "4d", 0, 0.1599, 0], ["Se", "2a", 0, 0, 0.2563], ["Se", "4d", 0, 0.3412, 0.2237]], "relaxed_in": "r²SCAN+rVV10", "starting_structure": "a calculated one from the Materials Project"}, "ground_state": {"method": "r²SCAN+rVV10", "program": "dft", "energy_above_hull_meV_per_atom": 7, "magnetic_order": "none"}, "notes_on_the_results": {"notes": ["The conductivity would be 40% higher without four-phonon scattering, and 2% lower in the relaxation-time approximation.", "Our own correction for the longest sound waves, which phono3py's mesh samples poorly, gives 8% of the conductivity.", "Tunnelling isn't calculated again for the mean values without four-phonon scattering, with one isotope of each element and in grains, but is held at 0.09 W/(m K).", "By the fitted force constants, the lowest optical mode at Γ is 52 cm⁻¹, moving the atoms mostly along a, with 89% of its kinetic energy on Se (79% on Se1 and 10% on Se2) and 11% on Ga; and the lowest mode of the waves that double the cell, at the zone-boundary point q = (0, 0, 1) ≡ (0, 1, 0), is 32 cm⁻¹, moving the atoms mostly along a, with 53% of its kinetic energy on Se (53% on Se2) and 47% on Ga. Under 40 cm⁻¹ the fit can be off by tens of cm⁻¹, and can hide a weak instability.", "A separate calculation of its harmonic spectrum, by frozen waves, found no imaginary mode at its own wavevectors.", "The remaining notes are on the crystal's structure and ground state.", "The crystal lies 7 meV per atom above another structure of this formula, a measured one (COD 2020137) in space group Cc.", "At its size, the gap in r²SCAN+rVV10 is typically 20 to 40% too narrow, by our tests, and can be under half the real one."]}, "run_times": {"this_property": ["Drawing of randomly displaced supercells: 1 s on 4 vCPUs (Intel Xeon).", "r²SCAN+rVV10 single point, 82 runs: from 9 s (20 atoms, 20 k-points) to 35 s (30 atoms, 3×3×3 k-mesh) on 16 vCPUs (AMD EPYC), summing to 20 min.", "r²SCAN+rVV10 single point, 140 runs: from 19 s (20 atoms, 12 k-points) to 53 s (30 atoms, 2×2×2 k-mesh) on 4 vCPUs (AMD EPYC), summing to 78 min.", "r²SCAN DFPT permittivity and Born charges with their ground state (5 atoms, 200 k-points, 1,372-point k-mesh for the density and further k-points of its own for the field's response): 61 s on 16 vCPUs (AMD EPYC).", "phono3py and FourPhonon, phonon Boltzmann transport with three-phonon scattering and randomly sampled four-phonon processes, after a fit of force constants to given forces (5 atoms, 2,210 three-phonon q-points): 4.0 min on 16 vCPUs (Intel Xeon).", "Together these used 12 vCPU-hours."]}}